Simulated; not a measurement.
{"formula": "NbNi2Ir", "space_group": "P4/mmm", "property": "electric field gradients and quadrupole couplings", "method": {"name": "r²SCAN", "program": "our DFT code", "known_error": "These runs use's own PAW data, which differ from the ground state's."}, "notes": ["The gradients are for atoms at rest. Vzz is the tensor's principal value of largest size. A coupling is the size of eQVzz/h, for the isotope's tabulated quadrupole moment Q (Stone, IAEA, INDC(NDS)-0833, 2021).", "Spin–orbit coupling is left out, which can move the gradients at and beside Ir. In our tests it moved some heavy elements' by next to nothing, and Bi's in Bi₂Se₃ by over half."], "caution": "Some of these results are doubtful; see the notes after them.", "values": {"sites": {"Nb": {"Vzz_1e21_V_per_m2": 2.73, "asymmetry": 0.0, "isotope": "93Nb", "quadrupole_coupling_size_MHz": 21.1, "highest_NQR_line_MHz": 3.52}, "Ni": {"Vzz_1e21_V_per_m2": 2.64, "asymmetry": 0.8, "isotope": "61Ni", "quadrupole_coupling_size_MHz": 10.3, "highest_NQR_line_MHz": 5.69}, "Ir": {"Vzz_1e21_V_per_m2": -10.9, "asymmetry": 0.0, "Vzz_axis": "along c", "isotope": "191Ir", "quadrupole_coupling_size_MHz": 214, "highest_NQR_line_MHz": 107}}}, "structure": {"cell": {"a": 3.721, "c": 3.78}, "sites": [["Nb", "1a", 0, 0, 0], ["Ni", "2e", 0, 0.5, 0.5], ["Ir", "1c", 0.5, 0.5, 0]], "relaxed_in": "r²SCAN", "starting_structure": "a calculated one from the Alexandria database"}, "ground_state": {"method": "r²SCAN", "program": "our DFT code", "energy_above_hull_meV_per_atom": 39, "magnetic_order": "none"}, "notes_on_the_results": {"notes": ["By Löwdin's projections in our DFT code, Ir's d orbitals hold 8.02 electrons, and dxy + dx²−y² − (dxz + dyz)/2 − dz² is −0.05, with z along the axis of Vzz. These counts move charge from anions to cations, so they compare only between sites with like neighbours, and to about 0.03 electron. A positive imbalance makes Vzz more positive, but uneven p orbitals, which aren't counted, often outweigh it.", "The gradient at Ir is less sure than the known error says.", "The gradient at Ni is less sure than the known error says. In our repeats of gradients over 0.3 × 10²¹ V/m² that passed our other checks, our DFT code's and VASP's sizes differed by over a quarter at 17 of 48 sites of Ni, against 4% of the sites of most other elements.", "At Nb and Ni, a coarser mesh of k-points may change the gradient by up to a quarter, or by 0.04 × 10²¹ V/m² where it is small.", "The remaining notes are on the crystal's structure and ground state.", "The crystal lies 39 meV per atom above another structure of this formula, one from OQMD in space group Cmcm."]}, "run_times": {"this_property": ["Our DFT code, r²SCAN single point with electric field gradients (4 atoms, 18,522 k-points): 2.0 min on 4 vCPUs (Intel Xeon).", "Our DFT code, r²SCAN single point with electric field gradients on a coarser k-mesh as a check (4 atoms, 7,260 k-points): 36 s on 4 vCPUs (Intel Xeon).", "Our DFT code, r²SCAN single point (4 atoms, 3,888 k-points): 14 s on 4 vCPUs (AMD EPYC).", "Together these used 11 vCPU-minutes."]}}